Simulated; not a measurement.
{"property": "adsorption energy", "adsorbate": "AlMe3", "adsorbate_name": "trimethylaluminium", "adsorbate_formula": "C3H9Al", "surface": "bare bixbyite Y₂O₃(111)", "series": ["Adsorption of the methylaluminium chlorides on bare bixbyite Y₂O₃(111), changing the number of Cl", "Adsorption of compounds of Al on bare bixbyite Y₂O₃(111), changing the ligands", "Adsorption of the compounds MMe3 on bare bixbyite Y₂O₃(111), changing the central atom M", "Adsorption of AlMe3 on bare oxides, changing the oxide", "Adsorption of AlMe3 on bixbyite Y₂O₃(111), changing how the surface is ended"], "definition": "The energy of the slab with one adsorbate, less those of the relaxed clean slab and the free adsorbate, so that a negative one means binding. It has no zero-point, thermal or spin–orbit term.", "method": "Plane-wave PAW DFT, with a dipole correction and Gaussian smearing of 0.01 eV, extrapolated to none. r²SCAN+rVV10 relaxed the slabs at a cutoff of 570 eV with the Γ point. rev-vdW-DF2, RPBE-D3, HSE06-D3 and ωB97M-V are self-consistent single points on those structures, at 510 eV (570 for ωB97M-V). D3 is the dftd3 library's, with zero damping for RPBE and Becke–Johnson damping for HSE06. The free adsorbate is in a box, at Γ, relaxed from a conformer that the learned potential OrbMol chose. The DFT code's cutoffs are the middle of a smooth edge, and its single points have its search for lower electronic states. The slab's runs have no spin, and that with the adsorbate was tested for a magnetic state.", "slab": "The slab was cut from the bulk crystal, with 3 trilayers, of which the lowest is held. Its back is bare and relaxed. Its cell has 72 O and 48 Y, and one adsorbate on one side, which is 0.52 per nm².", "search": "The learned potential PET-MAD with D3 and another learned potential proposed poses from 240 starts and 48 further moves. DFT took a few steps in 10 trials, and went on to relax 1. The search was for the whole molecule, and didn't look for its reactions, whose products may lie much lower. Starts were put in contact, so a barrier may lie between the gas and a structure here.", "known_errors": "Against 25 measured energies of small molecules on bare MgO, TiO₂ and ZnO, r²SCAN+rVV10 passed our check. It missed them by 0.12 eV on average (20% of their mean), always binding too strongly, and changes between like cases by 0.08 eV (23%). The other methods' errors in the energies were 9% in rev-vdW-DF2, 17% in RPBE-D3, 24% in HSE06-D3 and 19% in ωB97M-V. None of those adsorbates had Al, so this case counts as unchecked. In 76 adsorptions of molecules on silicon and, less often, its oxide and nitride, mostly weak ones, the mean differences from our values corrected to CCSD(T) were 8% (0.05 eV) for r²SCAN+rVV10, 10% for rev-vdW-DF2, 12% for ωB97M-V, 15% for RPBE-D3 and 17% for HSE06-D3. In 70 random cases, two searches that were at least as thorough as this one differed by over 0.05 eV in five (by up to 1.2 eV, or about 50%), and in a sixth only one of them found a minimum with the molecule whole. So a lower structure is missed in a few per cent or more. In 25 cases, 1.3 to 2 times the area moved the energy by 0.02 eV on average (1%), and 0.19 at most. In 27 cases on nine crystalline faces, a slab half as thick again moved it by 0.01 eV on average (1%) and 0.08 at most, but on rutile TiO₂(110) the thickness moved it by up to 0.3 eV (12%).", "notes": ["The energies count from a single molecule, but its vapour can be largely dimers or larger clusters, from which it would bind less strongly."], "adsorption_energy_eV": {"r²SCAN+rVV10": -2.93, "rev-vdW-DF2": -2.55, "RPBE-D3": -2.46, "HSE06-D3": -3.09, "ωB97M-V": -2.95}, "agreement": "The 5 functionals agree on the sign. They span 0.63 eV, or 22% of r²SCAN+rVV10's value.", "the_same_from_half_of_Al2Me6_eV": {"r²SCAN+rVV10": -2.37, "rev-vdW-DF2": -2.11, "RPBE-D3": -2.05, "HSE06-D3": -2.57, "ωB97M-V": -2.47}, "log10_of_the_desorption_rate_per_s": {"about": "Only an estimate, which takes the binding energy for the barrier. Its prefactor of 1e16 per second is assumed, and could be off by two or three powers of ten. Each 0.1 eV of error in the energy is about another, and r²SCAN+rVV10 mostly binds too strongly, so the true rate is probably higher, and may lie outside the range. A reaction may come first.", "150 °C": {"r²SCAN+rVV10": -19, "range_over_the_functionals": [-21, -13]}, "300 °C": {"r²SCAN+rVV10": -10, "range_over_the_functionals": [-11, -6]}}, "in_r²SCAN+rVV10": {"geometry": {"about": "A bond here is a distance within 0.4 Å of the sum of two covalent radii, or 0.3 Å with H.", "binding": "Its Al is bonded to 1 O of the surface; 2 of its C are each bonded to 1 Y of the surface.", "bonds_to_the_surface": {"adsorbate Al (which had bonds to 3 C) to surface O (which had bonds to 3 Y)": {"ang": [1.8], "bond_index_ICOBI": [0.56]}, "adsorbate C (which had bonds to 1 Al and 3 H) to surface Y (which had bonds to 5 O)": {"ang": [2.74, 2.76], "bond_index_ICOBI": [0.16, 0.15]}}, "height_of_its_lowest_Al_over_the_outermost_O_ang": 1.41, "its_most_changed_bonds_free_and_adsorbed_ang": {"Al–C": [[1.953, 2.049], [1.953, 2.045], [1.953, 1.958]], "C–H": [[1.092, 1.105], [1.095, 1.103], [1.095, 1.103], [1.095, 1.1]]}, "angles_free_and_adsorbed_deg": {"at its bonded Al": [[120.0, 120.0, 120.0], [106.8, 112.3, 114.6]]}, "largest_move_in_the_slab_but_for_H_ang": {"O": 0.15}, "shortest_distance_to_its_periodic_images_ang": 9.74}, "parts_of_the_energy_eV": {"straining_the_slab": 0.33, "straining_the_adsorbate": 0.71, "joining_the_two_in_those_shapes": -3.97}, "rVV10's_term_within_the_whole_eV": -0.37, "bader_charges_e": {"net_on_the_adsorbate's_atoms": 0.01, "at_its_closest_bonds_before_and_after": {"adsorbate Al (which had bonds to 3 C)": [2.35, 2.43], "surface O (which had bonds to 3 Y)": [-1.46, -1.6], "adsorbate C (which had bonds to 1 Al and 3 H)": [-0.75, -0.71], "surface Y (which had bonds to 5 O)": [2.19, 2.2]}}, "dipole_of_the_free_adsorbate_debye": 0.0, "shift_of_the_vacuum_level_on_adsorption_eV": 0.26, "structure": {"about": "In Å, from the slab's nearest atom, with z along the outward normal.", "cell_ang": [[14.966, 0.0, 0.0], [-7.483, 12.961, 0.0], [0.0, 0.0, 29.0]], "adsorbate": ["Al -0.53 -0.18 1.71", "C -0.95 -2.17 1.93", "H -1.29 -2.25 2.97", "H -0.10 -2.86 1.88", "H -1.78 -2.60 1.35", "C -2.31 0.82 1.80", "H -3.21 0.40 1.31", "H -2.32 1.90 1.61", "H -2.55 0.75 2.87", "C 0.78 0.52 2.99", "H 0.44 0.48 4.03", "H 1.73 -0.03 2.94", "H 1.02 1.57 2.79"], "nearest_atoms_of_the_slab": ["O 0.00 0.00 0.00", "Y -0.21 -2.17 -0.70", "Y -1.90 0.96 -0.92", "O 1.75 -3.09 -0.18", "O -2.34 -1.26 -1.11", "O -3.73 2.16 -1.12", "O 1.66 3.33 0.30", "O 3.22 0.08 -0.03", "O -0.62 -4.24 -1.35", "Y -4.33 -2.29 -0.94", "Y 1.61 1.43 -0.75", "O -0.40 2.49 -1.46", "Y -5.89 1.49 -0.95", "Y 1.39 -5.27 -0.51", "Y -2.16 -5.75 -0.56", "O -3.66 -4.34 -1.49", "O -6.00 -0.74 -1.06", "Y -4.12 4.43 -0.74"]}}, "orbital_levels_from_the_vacuum_eV": {"about": "A thin slab's edges differ from a thick crystal's, and may be those of either face. An empty level within 1.2 eV of the vacuum is left out.", "r²SCAN+rVV10": {"clean_slab_over_the_whole_zone": {"highest_filled": -5.7, "lowest_empty": -2.19}, "free_adsorbate": {"highest_filled": -6.51}, "with_the_adsorbate_on_the_mesh": {"highest_filled": -5.97, "lowest_empty": -2.41, "shares_of_those_on_the_adsorbate": [0.0, 0.03]}}, "HSE06": {"clean_slab_over_the_whole_zone": {"highest_filled": -6.37, "lowest_empty": -1.99}, "free_adsorbate": {"highest_filled": -7.15}, "with_the_adsorbate_on_the_mesh": {"highest_filled": -6.65, "lowest_empty": -2.22, "shares_of_those_on_the_adsorbate": [0.0, 0.03]}}}, "runs_below": "They are those on the slab with its adsorbate, and any that ran out of memory. The references' had like inputs, and are left out with their warnings. The first steps were stopped after six on purpose, which the DFT code can call a failure.", "run_times": ["relaxations with a learned potential, and not DFT (133 atoms): 36 s on one shared H100.", "search for poses with the learned potential PET-MAD-S 1.6.0 and D3 (133 atoms): 1,582 s on 16 vCPUs (AMD EPYC).", "r²SCAN+rVV10 first steps from several poses in the DFT code, 3 runs (133 atoms): 367 to 667 s each on 8 vCPUs (AMD EPYC).", "r²SCAN+rVV10 relaxation (133 atoms): 60 s on 8 vCPUs (AMD EPYC).", "r²SCAN+rVV10 single point (133 atoms): 373 s on 16 vCPUs (AMD EPYC).", "rev-vdW-DF2 and RPBE single points (133 atoms): 76 s on 8 vCPUs (AMD EPYC).", "HSE06 single point (133 atoms): 20 s on one H200.", "ωB97M-V single point (133 atoms): 45 s on one H200.", "run in the DFT code that needed more memory: 50 s on 8 vCPUs (AMD EPYC)."]}